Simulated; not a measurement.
{"formula": "V5Mn4Ga", "space_group": "P4/mmm", "property": "electric field gradients and quadrupole couplings", "method": {"name": "r²SCAN", "program": "dft", "known_error": "In our tests on 74 crystals, none a known magnet or with a U, 83 quadrupole couplings lay typically 10% from the measured ones, but small ones can be far off, and in four salts with nearly degenerate d orbitals Fe's Mössbauer splittings were mostly 1.6 to 3 times too large."}, "notes": ["The gradients are for atoms at rest. Vzz is the tensor's principal value of largest size. A coupling is the size of eQVzz/h, for the isotope's tabulated quadrupole moment Q (Stone, IAEA, INDC(NDS)-0833, 2021). A site's number counts its element's sites in the structure's order.", "The gradients are those of the magnetic state, whose order, uneven filling of the orbitals or slight distortion can give a site a gradient or an asymmetry that the structure's symmetry forbids. Where it makes a site's atoms differ, the largest is given. An NQR line leaves out the hyperfine field of that order, which would split it.", "The remaining notes are on the crystal's structure and ground state.", "r²SCAN can give a metal moments that are too large, or that the real one lacks, and can choose the wrong order.", "r²SCAN's large moments on V made several metals' volumes over 5% too large in our tests."], "caution": "The crystal's structure or ground state is in some doubt; see the notes after the results.", "values": {"sites": {"V1": {"Vzz_1e21_V_per_m2": -0.05, "asymmetry": 0.0, "isotope": "51V", "quadrupole_coupling_size_MHz": 0.065, "highest_NQR_line_MHz": 0.014}, "V2": {"Vzz_1e21_V_per_m2": 0.1, "asymmetry": 0.0, "isotope": "51V", "quadrupole_coupling_size_MHz": 0.129, "highest_NQR_line_MHz": 0.028}, "V3": {"Vzz_1e21_V_per_m2": -0.44, "asymmetry": 0.0, "isotope": "51V", "quadrupole_coupling_size_MHz": 0.55, "highest_NQR_line_MHz": 0.118}, "Mn1": {"Vzz_1e21_V_per_m2": null}, "Mn2": {"Vzz_1e21_V_per_m2": 0.07, "asymmetry": 0.0, "isotope": "55Mn", "quadrupole_coupling_size_MHz": 0.569, "highest_NQR_line_MHz": 0.171}, "Ga": {"Vzz_1e21_V_per_m2": -3.57, "asymmetry": 0.0, "Vzz_axis": "along c", "isotope": "69Ga", "quadrupole_coupling_size_MHz": 14.8, "highest_NQR_line_MHz": 7.38}}}, "structure": {"cell": {"a": 3.019, "c": 14.972}, "sites": [["V", "1a", 0, 0, 0], ["V", "2g", 0, 0, 0.1973], ["V", "2g", 0, 0, 0.393], ["Mn", "2h", 0.5, 0.5, 0.0994], ["Mn", "2h", 0.5, 0.5, 0.2989], ["Ga", "1d", 0.5, 0.5, 0.5]], "relaxed_in": "r²SCAN", "starting_structure": "a calculated one from the Alexandria database"}, "ground_state": {"method": "r²SCAN", "program": "dft", "energy_above_hull_meV_per_atom": 48, "magnetic_order": "antiferromagnetic", "kind_of_order_is_decided_in_this_method": false}, "notes_on_the_results": {"notes": ["In 10²¹ V/m², Vzz comes out as −0.19 (asymmetry 0.00) at Mn1. That isn't given as a value, since it changes much with the k-points.", "By Löwdin's projections, Ga's p orbital along the axis of Vzz holds 1.04 electrons, and the two across it 0.85 each on average. These counts move charge from anions to cations, so they compare only between sites with like neighbours, and to about 0.03 electron. In our tests an imbalance of under 0.2 electron followed the gradient poorly.", "At V1, V2, V3 and Mn2, a coarser mesh of k-points may change the gradient by up to a quarter, or by 0.04 × 10²¹ V/m² where it is small.", "The remaining notes are on the crystal's structure and ground state.", "The magnetic order is undecided, since the lowest states are too close to rank with confidence."]}, "run_times": {"this_property": ["r²SCAN single point with electric field gradients, 2 runs (20 atoms, spin-polarised): 89 s (324 k-points) and 2.0 min (900 k-points) on 16 vCPUs (AMD EPYC).", "r²SCAN single point (20 atoms, 338 k-points, spin-polarised): 90 s on 16 vCPUs (AMD EPYC).", "Together these used 79 vCPU-minutes."]}}